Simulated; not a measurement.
{"formula": "TiFeIr2", "space_group": "P4/mmm", "property": "plasma frequency and Fermi velocity", "method": {"name": "r²SCAN", "program": "The DFT code and BoltzTraP2 26.3.1", "known_error": "In our tests on 28 metals, its plasma frequencies missed the measured ones by 13% in the median and were mostly too high, most of all in the magnets Fe and FeSn, at 1.7 and 2.6 times the measured."}, "notes": ["BoltzTraP2 interpolated the bands from 1098 irreducible k-points. The sums over the Fermi surface are at 300 K, without spin–orbit coupling. The plasma frequency is Drude's, unscreened. All electrons are taken to have one mean free path λ, which isn't calculated. Correlations that make electrons heavier are left out.", "These are the figures of the magnetic order that is given, and can change much with that order.", "The remaining notes are on the crystal's structure and ground state.", "r²SCAN puts the magnetic metals Cr, Fe and Co too low in energy beside many of their compounds, so one that has been made can seem unstable, most of all where that element is among its competing phases.", "r²SCAN can give a metal moments that are too large, or that the real one lacks, and can choose the wrong order."], "values": {"plasma_frequency_eV": 4.11, "rms_fermi_velocity_1e5_m_per_s": 3.53, "resistivity_times_mean_free_path_1e-16_ohm_m2": 12.3, "lowest_plasma_frequency_eV": 3.58, "highest_plasma_frequency_eV": 5.01, "resistivity_times_mean_free_path_along_best_axis_1e-16_ohm_m2": 9.52, "resistivity_times_mean_free_path_along_worst_axis_1e-16_ohm_m2": 14.3}, "structure": {"cell": {"a": 4.007, "c": 3.475}, "sites": [["Ti", "1a", 0, 0, 0], ["Fe", "1c", 0.5, 0.5, 0], ["Ir", "2e", 0, 0.5, 0.5]], "relaxed_in": "r²SCAN", "starting_structure": "a calculated one from the Alexandria database"}, "ground_state": {"method": "r²SCAN", "program": "dft", "energy_above_hull_meV_per_atom": 11, "magnetic_order": "antiferromagnetic"}, "notes_on_the_results": {"notes": ["The plasma frequency is 3.58 eV in the ab plane and 5.01 along c, with a root mean square of 4.11. On their own k-mesh, these sums have 0.73 states per eV and atom at the Fermi level.", "The resistivity times λ is 14.3 × 10⁻¹⁶ Ω m² in the ab plane and 9.52 along c, with a harmonic mean of 12.3."]}, "run_times": {"this_property": ["r²SCAN single point with band energies, 8 runs (8 atoms, 720 k-points, spin-polarised): from 11 s (bands at 80 k-points) to 22 s (bands at 320 k-points) on 16 vCPUs (AMD EPYC), summing to 2.3 min.", "BoltzTraP2, band interpolation and Boltzmann transport, 4 runs (8 atoms, 16 bands): from 6 s (80 irreducible k-points) to 22 s (1,098 irreducible k-points) on 4 vCPUs (AMD EPYC), summing to 48 s.", "Together these used 40 vCPU-minutes."]}}